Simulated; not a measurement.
{"property": "migration barrier of a dopant or an impurity", "host": "W", "host_structure": "bcc", "guest": "Zr", "defect": "Zr on a site of W, paired with a vacancy of W", "definition": "The highest point of the lowest path that was found on which the guest can travel without end in at least one direction, counted from the defect's lowest form (a form is a relaxed local minimum). As for diffusion in equilibrium, the path needn't pass through that form, though a guest that starts there has to get out of it first. Only paths on which the vacancy stays within 4.5 Å of the guest's site count, so the path has any way that the vacancy needs round the guest as well as their exchange. It leaves out the energy to form the vacancy.", "method": "Plane-wave PAW DFT in our DFT code, on the host's r²SCAN lattice, with the supercell fixed and all atoms free. Forms were relaxed from many starts and joined by climbing-image elastic bands, in r²SCAN at 420 eV, in 128 sites with 2×2×2 k-points. In all it took 10 relaxations and 11 bands in r²SCAN. r²SCAN's barrier is from single points on the deciding structures, at 520 eV with 4×4×4 k-points. It has no spin polarisation. There is no zero-point, thermal, spin–orbit or added dispersion term.", "known_errors": "r²SCAN missed 10 measured activation energies of solutes in Cu and Al by 0.23 eV on average (at worst 0.56 too low). No other host was checked. The search can miss a lower form or path. A second one, with other random starts and twice the effort, moved 3 of 97 barriers by over 0.1 eV. VASP, on the same structures, came within 0.02 eV of 18 r²SCAN barriers of closed-shell defects in hosts with a gap, on average, and 0.11 at worst.", "migration_barrier_eV": {"r2SCAN": 1.94}, "r2SCAN_barrier_is_for_travel": "in all three dimensions", "highest_hop_in_which_the_guest_moves": {"top_over_the_lowest_form_eV": {"r2SCAN": 0.93}, "top_over_its_own_lower_end_in_r2SCAN_as_relaxed_eV": 0.79}, "diffusion_by_thermal_vacancies": {"about": "The activation energy is the formation energy, less the binding (positive if they attract), plus the migration barrier, all in r²SCAN.", "r2SCAN_vacancy_formation_eV": 3.67, "r2SCAN_binding_of_the_lowest_pair_eV": 0.26, "r2SCAN_activation_energy_eV": 5.36}, "directions": {"about": "These are r²SCAN's as relaxed, and those by extent count from form A. Directions and planes are in the conventional cell, and stand for their equivalents, which together may span more dimensions than one path does. All but the lowest had a lighter search, and so are upper bounds.", "r2SCAN_barriers_by_extent_of_travel_eV": {"in all three dimensions": 1.73}}, "path": {"about": "Structures and energies here are r²SCAN's as relaxed, before the final single points, and energies count from form A. A letter stands for all of a form's copies by symmetry, and a hop may be taken either way. Up to five of the lowest forms are listed, with those on the path. Other atoms than those named may lie well off their sites.", "forms": {"A": {"r2SCAN_energy_eV": 0.0, "is": "Zr on a site of W, with a site of W empty 2.7 Å from its own. Nearest to the guest are 13 W at 2.76 to 3.29 Å."}, "B": {"r2SCAN_energy_eV": 0.27, "is": "Zr on a site of W, with a site of W empty 4.5 Å from its own. Nearest to the guest are 8 W at 2.79 to 2.80 Å and 6 W at 3.17 to 3.19 Å."}, "C": {"r2SCAN_energy_eV": 0.58, "is": "Zr on a site of W, with a site of W empty 3.2 Å from its own. Nearest to the guest are 8 W at 2.78 to 2.81 Å and 5 W at 3.18 to 3.23 Å."}}, "hops": [{"hop": 1, "between": ["A", "B"], "largest_moves": "W by 2.7 Å", "r2SCAN_energies_along_it_eV": [0.0, 0.53, 1.37, 1.57, 1.73, 1.45, 0.67, 0.27], "is_the_highest": true}, {"hop": 2, "between": ["A", "A"], "largest_moves": "Zr by 2.3 Å", "r2SCAN_energies_along_it_eV": [0.0, 0.28, 0.69, 0.79, 0.72, 0.27, 0.0]}], "a_sequence_of_hops_that_repeats": [1, 1, 2], "at_the_highest_saddle": "Nearest to the guest are 7 W at 2.75 to 2.86 Å and 7 W at 3.13 to 3.22 Å."}, "r2SCAN_as_relaxed_by_sites_in_the_supercell_eV": {"128": 1.73}, "structures": {"about": "The cells are the host's r²SCAN ones. The atoms are those within 4.5 Å of the guest, in Å from it, as r²SCAN relaxed them. The saddle needn't lie beside the lowest form.", "space_group": "Im-3m (229)", "conventional_cell_ang": [[3.169, 0.0, 0.0], [0.0, 3.169, 0.0], [0.0, 0.0, 3.169]], "supercell_ang": [[0.0, 12.676, 0.0], [12.676, 0.0, 0.0], [0.0, 0.0, -12.676]], "lowest_form": ["Zr 0.00 0.00 0.00", "W 1.51 -1.75 -1.51", "W -1.75 1.51 -1.51", "W 1.51 1.51 1.75", "W -1.72 -1.72 -1.48", "W 1.48 -1.72 1.72", "W -1.72 1.48 1.72", "W -1.71 -1.71 1.71", "W -0.14 -0.14 -3.07", "W 3.07 -0.14 0.14", "W -0.14 3.08 0.14", "W -0.12 -3.28 0.12", "W -3.28 -0.12 0.12", "W -0.12 -0.12 3.28", "W 3.02 -0.11 -3.02", "W -0.11 3.02 -3.02", "W 3.02 3.02 0.11"], "highest_saddle": ["Zr 0.00 0.00 0.00", "W 1.55 -1.66 -1.55", "W -1.66 1.57 -1.57", "W 1.57 1.57 1.66", "W -1.65 1.56 1.65", "W -1.67 -1.65 -1.55", "W 1.55 -1.65 1.67", "W -1.66 -1.64 1.66", "W -0.04 3.13 0.04", "W 2.12 0.97 -2.12", "W 3.17 -0.08 0.11", "W -0.11 -0.08 -3.17", "W -0.06 -3.22 0.06", "W -3.22 -0.04 0.05", "W -0.05 -0.04 3.22", "W -0.03 3.11 -3.11", "W 3.11 3.11 0.03", "W -0.06 -3.22 -3.12", "W 3.12 -3.22 0.06", "W -3.23 3.13 0.05", "W -0.05 3.13 3.23"]}, "warnings_in_any_run_including_those_set_aside": {"cutoff_below_recommended": "The cutoff of 420 eV is below the recommended 500 eV."}, "run_times": ["a stretch of the search, which is many r²SCAN relaxations and elastic bands, in our DFT code, 2 runs (127 atoms): 1,731 to 6,108 s each on 32 vCPUs (AMD EPYC).", "r²SCAN single point, at the higher cutoff and on the finer mesh, in our DFT code, 4 runs (127 atoms): 826 to 964 s each on 16 vCPUs (AMD EPYC).", "r²SCAN relaxation and single point of a cell without the pair, in our DFT code, 3 runs (127 to 128 atoms): 449 to 1,109 s each on 16 vCPUs (AMD EPYC).", "r²SCAN relaxation and single point of a cell without the pair, in our DFT code, 2 runs (127 to 128 atoms): 595 to 635 s each on 32 vCPUs (AMD EPYC)."]}